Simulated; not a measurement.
{"formula": "Ba2Mg3Sn4", "space_group": "C2/m", "property": "electric field gradients and quadrupole couplings", "method": {"name": "r²SCAN", "program": "dft", "known_error": "In our tests on 74 crystals, 83 quadrupole couplings of various elements lay typically 10% from the measured ones, and within 25% four times in five, though small ones can be far off."}, "notes": ["The gradients are for atoms at rest. Vzz is the tensor's principal value of largest size. A coupling is the size of eQVzz/h, for the isotope's tabulated quadrupole moment Q (Stone, IAEA, INDC(NDS)-0833, 2021). A site's number counts its element's sites in the structure's order.", "Spin–orbit coupling is left out, which can move the gradients at and beside Sn. In our tests it moved some heavy elements' by next to nothing, and Bi's in Bi₂Se₃ by over half."], "caution": "Some of these results are doubtful; see the notes after them.", "values": {"sites": {"Ba1": {"Vzz_1e21_V_per_m2": 5.22, "asymmetry": 0.27, "isotope": "137Ba", "quadrupole_coupling_size_MHz": 29.8, "highest_NQR_line_MHz": 15.1}, "Ba2": {"Vzz_1e21_V_per_m2": -3.0, "asymmetry": 0.58, "isotope": "137Ba", "quadrupole_coupling_size_MHz": 17.1, "highest_NQR_line_MHz": 9.05}, "Mg1": {"Vzz_1e21_V_per_m2": -0.26, "asymmetry": 0.71, "Vzz_axis": "at 21° to its shortest bond (to Sn)", "isotope": "25Mg", "quadrupole_coupling_size_MHz": 1.26, "highest_NQR_line_MHz": 0.349}, "Mg2": {"Vzz_1e21_V_per_m2": 0.28, "asymmetry": 0.92, "Vzz_axis": "along c", "isotope": "25Mg", "quadrupole_coupling_size_MHz": 1.37, "highest_NQR_line_MHz": 0.366}, "Mg3": {"Vzz_1e21_V_per_m2": 0.37, "asymmetry": 0.69, "Vzz_axis": "at 17° to its shortest bond (to Sn)", "isotope": "25Mg", "quadrupole_coupling_size_MHz": 1.77, "highest_NQR_line_MHz": 0.494}, "Sn1": {"Vzz_1e21_V_per_m2": 16.7, "asymmetry": 0.14}, "Sn2": {"Vzz_1e21_V_per_m2": 19.0, "asymmetry": 0.07}, "Sn3": {"Vzz_1e21_V_per_m2": -10.9, "asymmetry": 0.73}, "Sn4": {"Vzz_1e21_V_per_m2": 14.5, "asymmetry": 0.54}}}, "structure": {"cell": {"a": 13.336, "b": 4.894, "c": 16.937, "beta": 94.18}, "sites": [["Ba", "4i", 0.056, 0, 0.3691], ["Ba", "4i", 0.1517, 0, 0.0968], ["Mg", "4i", 0.1106, 0, 0.8457], ["Mg", "4i", 0.2206, 0, 0.5701], ["Mg", "4i", 0.3297, 0, 0.3024], ["Sn", "4i", 0.2769, 0, 0.744], ["Sn", "4i", 0.3918, 0, 0.4724], ["Sn", "4i", 0.4176, 0, 0.0513], ["Sn", "4i", 0.492, 0, 0.7855]], "relaxed_in": "r²SCAN", "starting_structure": "a guess, made by putting other elements into another crystal's structure, and relaxing or resizing it with learned potentials"}, "ground_state": {"method": "r²SCAN", "program": "dft", "energy_above_hull_meV_per_atom": 15, "magnetic_order": "none"}, "notes_on_the_results": {"notes": ["At Ba1, Ba2, Sn1, Sn2, Sn3 and Sn4, a coarser mesh of k-points may change the gradient by up to a quarter, or by 0.04 × 10²¹ V/m² where it is small.", "Where the asymmetry is near 1, Vzz's sign and axis say little."]}, "run_times": {"this_property": ["r²SCAN single point with electric field gradients, 2 runs (18 atoms): 24 s (160 k-points) and 44 s (405 k-points) on 16 vCPUs."]}}